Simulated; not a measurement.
{"material": "amorphous Sn₇₇W₁₄Ge₉ oxide", "family": "amorphous oxide semiconductors", "design": {"base": "Sn", "second": "Ge", "second_percent": 9, "third": "W", "third_percent": 14, "fourth": null, "fourth_percent": 0}, "nominal_atomic_percent": {"Ge": 2.87, "O": 68.15, "Sn": 24.52, "W": 4.46}, "method": "One cell of this glass, which learned potentials quenched from the melt and DFT then relaxed. One cell's values scatter about the glass's. Springs kept the hot anions from pairing. So fast a quench leaves more disorder than a real glass has, and the composition may really crystallise or unmix. VASP then calculated the cells in r²SCAN+rVV10 at one k-point, without spin. A cell counts as relaxed if no force is over 0.15 eV/Å. A learned potential proposes how the ions follow a strain or a field, and directions in which it slides are pinned. That can leave one cell's modulus a fifth too high. The moduli are Voigt's averages, an upper bound. Neighbours are counted within 1.32 times the cation's usual distance to its three nearest anions, and their means are over the cations. The mean bond length averages each kind of bond's median. The formation energy is from the elements' crystals and molecules, whose runs had their own cutoff and k-meshes, with no correction. The electrons' responses are plain r²SCAN's. ε∞ is from our DFT code, by perturbation theory on a 3×3×3 mesh, with the cells as VASP had relaxed them. The ions' part of κ is VASP's, with Born charges from a finite field at one k-point. The spectrum is VASP's, of independent electrons on a 3×3×3 mesh, with the empty bands raised by HSE06's shift. Tauc's line is fitted where α is 30,000 to 200,000 per cm, and no gap is given where it ends well below the cells' lowest transitions. The index is at 633 nm, from our DFT code's ε∞, with that spectrum's dispersion.", "check_against_measurements": {"summary": "Against measurements on dense films and bulk glasses of oxides and oxynitrides, this method's mean error, and its root-mean-square error in a change, were: density 1% low and 5% (45 cases); Young's modulus 18% low and 21% (29 cases); index 1% high and 3% (34 cases); dielectric constant κ 3% low and 37% (76 cases); Tauc gap 13% low and 23% (31 cases, and 1 with no value). Over amorphous materials of all sorts, they were 1% high and 2% for 50 bond lengths, and 1% high and 13% for 53 coordination numbers. No formation energy or thermal conductivity was compared. Those cases had ε∞ from VASP's finite field at one k-point, so the index and κ with our DFT code's ε∞ haven't been compared with measurements.", "properties": {"density": {"bar": "met", "least_change_taken_as_resolved": "12%"}, "Young's modulus": {"bar": "missed, with an error in a change of 21% (23% among films), against a bar of 11% and 64% for predicting no change", "least_change_taken_as_resolved": "26%"}, "refractive index": {"bar": "missed, with an error in a change of 4.1% among films, against a bar of 3.5% and 19% for predicting no change", "least_change_taken_as_resolved": "7%"}, "dielectric constant κ": {"bar": "missed, with an error in a change of 37% (45% among films), against a bar of 15% and 90% for predicting no change", "least_change_taken_as_resolved": "57%"}, "mean bond length": {"bar": "missed, with an error in a change of 2.7% among films, against a bar of 2% and 22% for predicting no change", "least_change_taken_as_resolved": "4%"}, "mean coordination number": {"bar": "missed, with an error in a change of 13% (15% among films), against a bar of 10% and 69% for predicting no change", "least_change_taken_as_resolved": "17%"}}}, "atoms_in_the_cell": {"Ge": 3, "O": 68, "Sn": 25, "W": 4}, "density_g_per_cm3": 6.221, "youngs_modulus_gpa": 90.588, "mean_coordination": 5.656, "mean_bond_length_angstrom": 2.018, "formation_energy_ev_per_atom": -1.792, "static_dielectric_constant": 12.274, "refractive_index": 2.048, "tauc_gap_ev": 2.947, "bulk_modulus_gpa": 90.541, "shear_modulus_gpa": 33.973, "electronic_dielectric_constant": 4.007, "hse06_gap_between_levels_at_gamma_ev": 2.569, "failures": [], "structure_from_the_learned_potential": {"cubic_cell_side_angstrom": 11.05, "positions_angstrom": {"Ge": [[6.683, 9.211, 1.105], [2.988, 1.284, 0.049], [1.636, 2.452, 7.675]], "O": [[7.398, 5.625, 10.133], [6.185, 3.939, 8.353], [6.652, 9.221, 2.902], [3.657, 6.16, 4.365], [6.956, 7.481, 8.325], [9.99, 3.954, 3.001], [8.673, 8.379, 5.913], [8.501, 1.778, 7.448], [7.027, 10.758, 0.488], [0.931, 8.925, 10.221], [8.437, 1.647, 2.607], [3.245, 8.069, 8.837], [5.544, 1.238, 8.089], [10.206, 0.41, 9.942], [4.859, 6.234, 7.273], [9.312, 8.142, 9.692], [7.621, 2.009, 10.169], [5.514, 8.354, 0.194], [3.202, 1.608, 6.983], [4.789, 5.91, 9.712], [4.238, 4.15, 5.741], [1.049, 10.149, 2.25], [9.435, 10.139, 2.891], [0.382, 2.982, 8.891], [10.476, 7.341, 1.096], [9.971, 3.108, 0.025], [0.631, 0.911, 7.354], [1.123, 3.432, 6.252], [5.556, 6.66, 2.269], [4.618, 1.839, 10.79], [1.837, 10.938, 4.768], [6.776, 3.621, 1.199], [10.16, 10.753, 5.531], [4.541, 0.217, 3.631], [4.837, 10.29, 9.349], [1.353, 7.107, 2.778], [3.359, 10.555, 0.647], [2.17, 9.97, 7.375], [0.207, 5.561, 4.75], [3.627, 5.251, 1.509], [10.274, 5.702, 10.03], [8.92, 3.958, 8.379], [10.687, 1.509, 3.983], [8.813, 5.452, 1.552], [0.66, 8.532, 5.337], [7.63, 10.324, 8.149], [3.0, 3.787, 8.222], [1.607, 5.941, 9.651], [3.647, 8.84, 3.357], [5.312, 10.369, 6.258], [9.273, 6.925, 3.737], [7.195, 5.382, 6.68], [1.977, 6.238, 6.84], [10.8, 9.299, 7.8], [1.744, 3.765, 3.825], [6.528, 2.587, 6.162], [7.895, 7.923, 1.29], [2.809, 7.86, 0.784], [6.096, 7.728, 4.872], [9.17, 3.68, 5.601], [2.257, 3.061, 11.011], [2.38, 1.485, 1.796], [2.317, 0.684, 9.515], [0.902, 4.741, 1.363], [4.321, 3.154, 2.874], [7.62, 0.169, 4.867], [6.697, 5.189, 3.956], [10.104, 6.755, 7.483]], "Sn": [[0.617, 4.255, 10.479], [0.139, 7.311, 9.079], [3.166, 6.104, 8.416], [5.443, 5.849, 5.412], [3.819, 8.94, 10.483], [2.84, 10.783, 2.771], [3.914, 10.87, 7.678], [8.837, 6.696, 11.041], [7.041, 0.535, 6.745], [8.669, 3.375, 1.533], [5.501, 4.579, 2.276], [0.656, 10.642, 9.04], [3.446, 7.0, 2.516], [10.934, 3.353, 4.629], [8.606, 8.631, 7.855], [2.318, 4.985, 5.372], [5.281, 9.584, 4.352], [10.223, 7.178, 5.543], [4.697, 3.008, 7.328], [0.957, 8.52, 1.255], [7.317, 7.167, 3.221], [9.404, 2.093, 9.345], [2.571, 3.56, 1.977], [10.704, 5.863, 2.564], [6.13, 0.769, 10.116]], "W": [[0.759, 10.228, 5.966], [7.967, 3.669, 6.91], [6.294, 5.845, 8.733], [9.144, 0.485, 3.816]]}}, "structure_relaxed_by_dft": {"cubic_cell_side_angstrom": 11.017, "positions_angstrom": {"Ge": [[6.682, 9.187, 1.073], [2.986, 1.284, 0.045], [1.626, 2.436, 7.651]], "O": [[7.398, 5.583, 10.078], [6.175, 3.931, 8.279], [6.654, 9.212, 2.864], [3.64, 6.166, 4.359], [6.93, 7.51, 8.34], [9.959, 3.932, 2.99], [8.634, 8.326, 5.931], [8.458, 1.791, 7.426], [7.045, 10.722, 0.433], [0.909, 8.898, 10.203], [8.4, 1.611, 2.609], [3.196, 8.048, 8.819], [5.515, 1.246, 8.055], [10.157, 0.402, 9.924], [4.846, 6.258, 7.252], [9.298, 8.106, 9.666], [7.61, 2.038, 10.148], [5.49, 8.31, 0.201], [3.179, 1.586, 6.938], [4.783, 5.872, 9.672], [4.224, 4.163, 5.728], [1.046, 10.129, 2.266], [9.417, 10.061, 2.837], [0.382, 2.956, 8.876], [10.457, 7.285, 1.089], [9.956, 3.086, 0.044], [0.604, 0.899, 7.326], [1.104, 3.42, 6.236], [5.558, 6.634, 2.26], [4.617, 1.837, 10.744], [1.814, 10.927, 4.749], [6.738, 3.558, 1.214], [10.08, 10.725, 5.506], [4.542, 0.273, 3.637], [4.822, 10.252, 9.317], [1.35, 7.096, 2.801], [3.356, 10.527, 0.652], [2.147, 9.918, 7.331], [0.212, 5.54, 4.746], [3.622, 5.239, 1.52], [10.245, 5.658, 10.004], [8.907, 3.953, 8.329], [10.65, 1.476, 3.954], [8.743, 5.428, 1.57], [0.644, 8.517, 5.315], [7.591, 10.342, 8.15], [2.986, 3.759, 8.195], [1.617, 5.903, 9.644], [3.682, 8.843, 3.342], [5.282, 10.335, 6.25], [9.256, 6.919, 3.734], [7.193, 5.437, 6.686], [1.987, 6.229, 6.823], [10.728, 9.302, 7.763], [1.738, 3.742, 3.815], [6.519, 2.576, 6.093], [7.886, 7.898, 1.268], [2.787, 7.839, 0.79], [6.097, 7.733, 4.845], [9.124, 3.687, 5.556], [2.27, 3.057, 10.969], [2.37, 1.485, 1.795], [2.311, 0.674, 9.472], [0.905, 4.725, 1.376], [4.307, 3.138, 2.9], [7.545, 0.079, 4.827], [6.688, 5.173, 3.968], [10.132, 6.682, 7.467]], "Sn": [[0.626, 4.231, 10.463], [0.152, 7.267, 9.058], [3.161, 6.078, 8.401], [5.426, 5.873, 5.395], [3.803, 8.911, 10.46], [2.847, 10.763, 2.779], [3.882, 10.822, 7.662], [8.816, 6.654, 11.01], [7.009, 0.546, 6.705], [8.637, 3.341, 1.534], [5.489, 4.555, 2.289], [0.638, 10.602, 9.024], [3.445, 6.998, 2.511], [10.896, 3.313, 4.61], [8.58, 8.657, 7.86], [2.296, 4.978, 5.35], [5.329, 9.612, 4.324], [10.196, 7.148, 5.547], [4.671, 2.991, 7.282], [0.939, 8.498, 1.277], [7.312, 7.144, 3.197], [9.389, 2.099, 9.313], [2.571, 3.55, 1.977], [10.679, 5.838, 2.577], [6.132, 0.784, 10.062]], "W": [[0.738, 10.214, 5.952], [7.921, 3.682, 6.874], [6.296, 5.847, 8.684], [9.111, 0.42, 3.798]]}}, "run_times": ["r²SCAN response to a field in our DFT code, 4 runs (98 to 101 atoms): 30 to 33 s each on one H100."]}